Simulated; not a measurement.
{"formula": "La2AcO4Br", "space_group": "P4/mmm", "property": "band gap", "method": {"name": "HSE06, without phonons or spin–orbit coupling, but for the values that name the coupling", "program": "dft", "known_error": "In our tests on 150 semiconductors to which it gave 1 to 4 eV, HSE06 missed the measured gap by 0.3 eV on average, and was up to about 1 eV too narrow in ionic ones."}, "notes": ["HSE06's band edges were sought on its k-mesh, at points where the ground state's bands lie at or near their edges, and where its own levels pointed to a narrower gap. So a place that symmetry doesn't fix is usually taken from those bands, and is only rough.", "The change that spin–orbit coupling makes to the gap is from HSE06 made self-consistent with it.", "In our tests on 16 gaps under 4 eV, HSE06 with the coupling was 0.2 eV narrower than measured on average, and it can be 1 eV narrower in an ionic crystal.", "Coordinates of k are in the reciprocal axes of the conventional cell."], "structure": {"cell": {"a": 4.156, "c": 9.654}, "sites": [["La", "2g", 0, 0, 0.2669], ["Ac", "1c", 0.5, 0.5, 0], ["O", "4i", 0, 0.5, 0.1621], ["Br", "1d", 0.5, 0.5, 0.5]], "relaxed_in": "r²SCAN", "starting_structure": "a calculated one from the Alexandria database"}, "values": {"band_gap_eV": 3.77, "gap_type": "indirect", "valence_top_at": "near k = (0.31, 0.31, 0.48)", "conduction_bottom_at": "Γ", "least_direct_gap_eV": 4.07, "least_direct_gap_at": "Γ", "band_gap_with_spin_orbit_eV": 3.71, "least_direct_gap_with_spin_orbit_eV": 3.93}, "ground_state": {"method": "r²SCAN", "program": "dft", "energy_above_hull_meV_per_atom": 44, "band_gap_eV": 3.15, "band_gap_with_spin_orbit_eV": 3.1, "magnetic_order": "none"}, "run_times": {"this_property": ["HSE06 single point with band energies, 2 runs (8 atoms): 18 s (36 k-points, bands at 6 k-points) and 18 s (32 k-points, bands at 1 k-point) on 16 vCPUs (Intel Xeon).", "HSE06+SOC single point with band energies (8 atoms, 32 k-points, bands at 1 k-point): 3.8 min on 32 vCPUs (Intel Xeon).", "Together these used 2.2 vCPU-hours."]}}